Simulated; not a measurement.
{"film": "amorphous In–Ga–Zn oxide (In:Ga:Zn = 2:2:1)", "defect": "one added H", "method": "Plane-wave PAW DFT in VASP 6.6.1, with the potentials In_d, Ga_d_GW, Zn, O and H, at 450 eV, in a periodic amorphous cell of about 72 metal atoms, made self-consistent at the one k-point (¼, ¼, ¼). Each run begins with a rough one in PBEsol, which in a charged cell gives a BRMIX warning, as it starts from neutral atoms. Every run is a single point at a structure that r²SCAN relaxed in our DFT code, in a cell that a learned potential had quenched. A defect's structure is a minimum from a search about one site. It needn't be the lowest there, nor its charge the stable one. The cell has one defect for about 100 O, and a uniform background cancels any charge. Its O are matched to the perfect film's by the least movement, which also names any vacant site, and a distance from the defect is from the nearest of that site and its H. r²SCAN and LAK are meta-GGAs, and HSE06 is a screened hybrid. A quadrupole coupling, as NMR sees it, is C_Q = eQV_zz/h, where V_zz is the largest principal value in size of the electric field gradient at the nucleus, with the atoms at rest and no spin. η is that tensor's asymmetry, from 0 to 1, and near 1 the sign of C_Q means little. Q is 2.85783 for ²H, −25.58 for ¹⁷O, 772 for ¹¹⁵In, 107 for ⁷¹Ga and 122 for ⁶⁷Zn, in mb (Pyykkö, Mol. Phys. 116, 1328, 2018), the last good to 8%. The cores are frozen, so their polarisation is left out. The atoms described are any H, any hydroxyl's O, the nearest metal to any H on metal and, where electrons are trapped, the nearby metal or pair of metals whose spheres gain most s electrons in r²SCAN. Beside an H, those must also match the metals that hold the electrons in our DFT code. If that leaves no O or no metal, the most changed one is added, which is that within 4 Å whose 1s level the defect moves most, up or down. In, Ga and Zn count as bonded to O within 2.65, 2.35 and 2.5 Å, and to H within 2.45, 2.2 and 2.25, and H to O within 1.3.", "film's_making": "The film is modelled by 8 cubic, periodic and stoichiometric cells of 168 atoms, with no surface and no hydrogen of their own. A learned potential cooled each from a melt, at 10 K/ps from 1,900 to 700 K, at no pressure. r²SCAN relaxed the cells to zero pressure, though a cube keeps a shear stress of about 1 GPa, and aged them: it put a vacancy (neutral, and +2) or a proton at each O, or a hydride beside each metal atom, relaxed, undid that and relaxed again, and kept any form that was over 0.04 eV lower with no O–O or metal–metal bond. A wider search can still find lower ones. A sputtered or ALD film isn't made so, and its structure may differ.", "known_errors": "Against PySCF's r²SCAN with all electrons in 11 small molecules, the gradients at In, Ga and Zn were on average 10 to 12% too small with the usual potentials, and 2 to 4% with semicore ones, which free the next s and p shells. With either they were about 4% too small at O, and 3% too large at H. In four cells of amorphous InGaZnO₄, semicore potentials raised In's by 10%, Ga's by 9% and Zn's by 4%. No value here is corrected for that. In five defects' cells with the usual potentials, a cutoff of 600 eV or four k-points moved an element's in r²SCAN by under 1% on average. No larger cell was tried, and no second code has repeated a film.", "lab_check": "Against seven measured couplings of Zn, Ga and O in crystalline oxides and hydroxides, r²SCAN's median miss was 20%, which misses our bar of 15%, LAK's 20% and HSE06's 18%. r²SCAN's were 20 to 26% too small at three Ga, 43% at the one Zn, and up to 17% too large at three O. With semicore potentials, which we tried afterwards, its median miss was 18%. We found none at In or H, or in a film.", "series": "Quadrupole couplings: added H atoms in amorphous In–Ga–Zn oxide (In:Ga:Zn = 2:2:1)", "cell": {"name": "cell 6, site 159", "atoms_with_no_defect": "In28 Ga28 Zn14 O98", "side_Å": 13.03, "film's_density_g/cm³": 5.88}, "charge": "−1", "hydrogen_is": "H on metal", "atoms_within_4_Å_of_the_defect_or_described_below,_by_their_numbers_in_this_cell,_xyz_in_Å": "H 168: 0.00 0.00 0.00; Zn 63: 0.50 1.45 0.42; In 24: 1.12 -1.96 -0.45; O 114: -2.32 -0.87 -0.44; In 9: -1.45 -0.04 -2.19; O 79: 2.62 -0.70 0.28; O 99: 0.43 0.81 -2.71; O 143: -0.36 -2.03 -2.02; O 100: -0.29 2.93 -0.61; O 164: 1.88 1.73 1.68; O 76: -0.69 -2.96 0.47; O 159: 1.30 -1.26 2.77; Ga 28: -1.93 -2.63 -1.06; O 128: 2.33 -1.40 -2.30; In 15: 3.29 0.35 -1.36; O 113: -1.56 -1.13 3.06; Ga 45: 0.62 2.74 -2.29; In 22: 2.90 -0.02 2.21; Zn 68: -3.63 0.07 0.52; Ga 51: -0.05 -0.36 3.72; Ga 39: -1.51 -2.73 2.13; O 156: -2.72 1.85 -2.16; O 145: 2.48 2.43 -1.90", "about_this_form": ["This form came from a search for H on metal, which usually isn't the lowest at this charge: in r²SCAN a hydroxyl beside a metal–metal bond is often lower."], "nuclei": [{"nucleus": "²H of atom 168", "is": "an H on metal", "neighbours_(and_how_many_O_each_metal_has)": "Zn at 1.59 Å (2 O), In at 2.30 Å (5 O); nearest O at 2.52 and 2.73 Å", "C_Q_MHz": {"r²SCAN": 0.063, "LAK": 0.066, "HSE06": 0.065}, "η": {"r²SCAN": 0.12, "LAK": 0.13, "HSE06": 0.12}}, {"nucleus": "¹⁷O of atom 79", "is": "the most changed O within 4 Å", "neighbours_(and_how_many_O_each_metal_has)": "In at 2.06 Å (5 O), In at 2.07 Å (5 O), In at 2.09 Å (5 O)", "from_the_defect_Å": 2.73, "in_the_perfect_film": "In at 2.07 Å (5 O), In at 2.08 Å (6 O), In at 2.11 Å (5 O)", "moved_from_there_Å": 0.43, "in_the_perfect_film_in_r²SCAN": {"C_Q_MHz": 5.18, "η": 0.6}, "C_Q_MHz": {"r²SCAN": 6.19, "LAK": 5.79, "HSE06": 6.42}, "η": {"r²SCAN": 0.25, "LAK": 0.28, "HSE06": 0.24}}, {"nucleus": "⁶⁷Zn of atom 63", "is": "the nearest metal to an H on metal", "neighbours": "O at 1.89 and 1.97 Å; H at 1.59 Å; nearest metal Ga at 3.01 Å", "from_the_defect_Å": 1.59, "in_the_perfect_film": "O at 1.85, 2.02, 2.03 and 2.13 Å; nearest metal Ga at 2.75 Å", "moved_from_there_Å": 1.38, "in_the_perfect_film_in_r²SCAN": {"C_Q_MHz": -31.3, "η": 0.54}, "C_Q_MHz": {"r²SCAN": 53.8, "LAK": 54.8, "HSE06": 54.5}, "η": {"r²SCAN": 0.25, "LAK": 0.24, "HSE06": 0.26}}], "other_atoms_within_4_Å": {"columns": "the atom (and its neighbours), its distance from the defect in Å, C_Q in MHz in the perfect film in r²SCAN, the same here in r²SCAN, LAK and HSE06, and η here in r²SCAN", "rows": ["In 24 (5 O and 1 H, was 5 O) 2.30 -202 -205 -202 -218 0.65", "O 114 (InGaZn) 2.52 5.56 6.37 6.04 6.58 0.12", "In 9 (5 O, was 6 O) 2.63 207 222 218 233 0.88", "O 99 (InGa2) 2.86 5.68 5.52 5.23 5.73 0.49", "O 143 (In2GaZn) 2.89 2.14 1.85 1.79 1.87 0.90", "O 100 (InGaZn2) 3.01 2.92 2.30 2.22 2.36 0.69", "O 164 (In2Zn) 3.06 4.36 3.77 3.46 3.98 0.46", "O 76 (InGa2Zn) 3.07 3.08 3.14 2.98 3.27 0.77", "O 159 (In2Ga) 3.31 4.73 4.53 4.22 4.72 0.37", "Ga 28 (5 O) 3.43 20.1 19.7 19.8 20.7 0.65", "O 128 (In2Ga2) 3.56 2.78 -2.68 -2.67 -2.70 0.98", "In 15 (5 O, was 6 O) 3.58 298 321 318 336 0.55", "O 113 (Ga2Zn) 3.61 5.01 4.97 4.55 5.18 0.60", "Ga 45 (5 O) 3.63 -16.8 -12.8 -13.0 -13.1 0.49", "In 22 (5 O) 3.65 -165 -157 -155 -166 0.79", "Zn 68 (4 O) 3.67 29.1 30.4 31.0 31.1 0.66", "Ga 51 (4 O) 3.74 21.3 20.3 20.3 20.9 0.34", "Ga 39 (4 O) 3.78 16.4 16.7 16.5 17.2 0.40", "O 156 (InGaZn2) 3.93 -3.62 -3.61 -3.49 -3.76 0.17", "O 145 (In2Ga2, was InGa2Zn) 3.96 -2.46 2.96 2.80 3.11 0.81"]}, "run_times": ["r²SCAN ground state, with core levels and field gradients, in VASP, 2 runs (168 to 169 atoms): 792 to 898 s each on 16 vCPUs (AMD EPYC, Intel Xeon).", "LAK ground state, with core levels and field gradients, in VASP (169 atoms): 808 s on 16 vCPUs (AMD EPYC).", "HSE06 ground state, with core levels and field gradients, in VASP (169 atoms): 4,366 s on 16 vCPUs (AMD EPYC)."]}